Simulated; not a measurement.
{"formula": "NaCa2MnCl8", "space_group": "P2/m", "property": "Bader charges", "method": {"name": "r²SCAN+U+rVV10 (U = 1.7 eV on Mn), with Bader's analysis of the density", "program": "our DFT code", "known_error": "In our tests on over 100 crystals, our DFT code's and VASP's mean charges of an element differed by 0.01 e in the median, and by about 0.3 e at most, in perchlorates, where our DFT code's match a calculation with all the electrons."}, "notes": ["Sites are numbered by element in the order of the structure's list, and are given only where an element's atoms differ by 0.05 e or more.", "A Bader charge is not an oxidation state: in a salt it's usually smaller, and in an alloy it also counts how the atoms share the space.", "Our own script averages the atoms' charges, and gives any maximum of the density on a bond between two like atoms of a non-metal or metalloid to those atoms.", "The remaining notes are on the crystal's structure and ground state.", "In our tests on five chlorides and bromides, the gap in r²SCAN with a U was up to 1.5 eV too narrow.", "r²SCAN+U+rVV10 can choose the wrong magnetic order, or give one to a crystal that really has none."], "values": {"mean_charges_e": {"Na": 0.89, "Ca": 1.6, "Mn": 1.64, "Cl": -0.72}, "charges_of_unlike_sites_e": {"Cl1": -0.8, "Cl2": -0.77, "Cl3": -0.65}, "mean_basin_volumes_Å3": {"Na": 9.3, "Ca": 13.2, "Mn": 9.7, "Cl": 32.1}}, "structure": {"cell": {"a": 5.941, "b": 7.94, "c": 6.427, "beta": 91.32}, "sites": [["Na", "1a", 0, 0, 0], ["Ca", "2l", 0.5, 0.2549, 0.5], ["Mn", "1b", 0, 0.5, 0], ["Cl", "2m", 0.2726, 0, 0.6697], ["Cl", "2n", 0.2441, 0.5, 0.6651], ["Cl", "4o", 0.2277, 0.2891, 0.1403]], "relaxed_in": "r²SCAN+U+rVV10 (U = 1.7 eV on Mn)", "starting_structure": "a calculated one from the Alexandria database"}, "ground_state": {"method": "r²SCAN+U+rVV10", "program": "our DFT code", "energy_above_hull_meV_per_atom": 40, "magnetic_order": "antiferromagnetic"}, "run_times": {"this_property": ["Our DFT code, r²SCAN+U+rVV10 single point with Bader charges (24 atoms, 72 k-points, spin-polarised): 82 s on 16 vCPUs (Intel Xeon)."]}}